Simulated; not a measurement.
{"series": "H at one Si vacancy (at Si87, a vacancy of Si) in a stack of HfSiO₄ on Si(001), by the number of passivating atoms", "what_changes": "the number of passivating atoms", "about": "These values are gathered from the members' own records, and the series may have further members that aren't given here. A pair of members is compared in the methods that have both. The methods disagree on it if two put it in opposite orders, each by more than any stated margin, and it's otherwise too close to tell if one is within that margin. Signs are counted likewise. A percentage is null where the mean size is within the margin. Agreement between methods doesn't show that they're right.", "quantities": [{"quantity": "the binding energy against the free atoms or radicals, in eV, with the Fermi level at mid-gap in Si", "methods_and_checks": ["Plane-wave PAW DFT, with waves that fade out about a cutoff of 510 eV and end at 561, the one k-point (¼, ¼, ¼) and 0.01 eV of Gaussian smearing. The meta-GGA r²SCAN and the screened hybrid HSE06 each relaxed all the atoms, at a fixed lattice. The learned potential PET-MAD proposed the forms. Each defect is in its lowest held charge, and a group such as OH is whole unless a note says otherwise. A layer's band edges are calculated apart, in the same functional on a k-mesh, and lined up by the potential at its inner atoms. They are the bulk material's, and lack a thin layer's confinement, though a monolayer's are those of the lone sheet. A crystal's have r²SCAN's shift from spin–orbit coupling, which nothing else has, and a glass's lie in the tails of its bands. Against 10 measured activation energies of H₂'s reaction with dangling bonds and of the H's loss, with zero-point terms, HSE06 was 0.35 eV off on average (16% of their size). That missed our marks, but beat predicting no change between like cases. The others' mean misses were: HISS 0.36 eV (17%), r²SCAN 0.39 eV (18%). At the Si and Ge of a channel, its barriers counted from H₂ in the gas were on average 0.33 eV too low (21%), and its energies to free an H atom 0.48 eV too high (18%). Some of the measured barriers count from H₂ dissolved in the oxide, which could move that first error by 0.1 eV (6%) either way. Those are all in Si, SiGe, SiC or SiO₂, and no other material's, passivant's or step's energy was checked. r²SCAN's anharmonic X–H stretches were on average 2.6% from 12 measured ones, some of them on free surfaces. That failed our check, as it did no better between like cases than predicting no change. Against 10 measured levels of dangling bonds at Si and SiC under SiO₂, HSE06 was 0.58 eV off on average (28% of the gap). That failed our check, as it did no better between like cases than predicting no change. On Si its +1/0 levels were on average 0.31 eV too low (28%), and its 0/−1 levels 0.13 eV too high (12%). On SiC those of a C adatom over a second-layer C, which may not be the measured centre, were 2.01 eV too high (62%). Against 46 measured levels of main-group defects in bulk crystals, placed in the middle of such stacks' channels, HSE06 gave a value for 43, and was 0.13 eV off on average (7% of the gap). That missed our marks, but beat predicting no change between like cases. Against 24 measured levels of transition metals placed likewise, HSE06 was 0.18 eV off on average (13% of the gap). That passed our check. Against 9 measured levels in insulators, which are less surely assigned, HSE06 gave a value for 7, and was 0.54 eV off on average (8% of the insulator's calculated gap), mostly too low. That missed our marks, but beat predicting no change between like cases. Against 36 measured valence offsets at insulators, HSE06 was 0.73 eV off on average (36% of their size), mostly too low. That missed our marks, but beat predicting no change between like cases. HSE06's isotropic hyperfine couplings were a median of 22% from 9 measured ones. That missed our marks, but beat predicting no change between like cases."], "members": [{"member": "H", "note": "Bare: In r²SCAN charge −2 lies 0.38 eV lower, by its relaxation alone, once the defect has moved to a site nearby, which isn't counted here. Bare: In HSE06 these atoms have left their sites in the clean stack, by up to 2.2 Å: in charge 0 and −1, Si92 and Si103. The energies and levels of such a charge include that rearrangement. Bare: In HSE06's charge 0 and −1 one of the stack's own H atoms has left its bond (Si103–H114), which makes another defect. Its energy and levels include that reaction. With the passivant: In HSE06's charge +3 and +2 every held start rebonded, so that the defect left the site at which it was made, or spread into the glass. A level to a charge that stayed includes that rearrangement, which needn't be undone when the carrier returns. With the passivant: In r²SCAN charge −2 lies 0.27 eV lower, by its relaxation alone, once the defect has moved to a site nearby, which isn't counted here. With the passivant: In r²SCAN charge −3 lies 0.39 eV lower, by its relaxation alone, once the defect has moved to a site nearby, which isn't counted here. With the passivant: In HSE06 these atoms have left their sites in the clean stack, by up to 1.5 Å: in charge −1, Si92. The energies and levels of such a charge include that rearrangement. With the passivant: In HSE06's charge +3 and +2 the defect's rebonding has left Si84 short of a bond, about 4 Å away and 3.2 Å into the Si from interface 1, the upper (001) face of Si under HfSiO₄. In charge +2 an unpaired electron is centred there. In HSE06's charge +3 and +2 the defect's rebonding has left Si100 short of a bond, about 4 Å away and 0.5 Å into the Si from interface 1, the upper (001) face of Si under HfSiO₄. A carrier on such an atom counts as staying at the defect, but the place given doesn't follow it there.", "HSE06": 1.89, "HISS": 1.88, "r²SCAN": 2.01}, {"member": "2 H", "note": "Bare: In r²SCAN charge −2 lies 0.35 eV lower, by its relaxation alone, once the defect has moved to a site nearby, which isn't counted here. Bare: In HSE06 these atoms have left their sites in the clean stack, by up to 2.2 Å: in charge 0 and −1, Si92 and Si103. The energies and levels of such a charge include that rearrangement. Bare: In HSE06's charge 0 and −1 one of the stack's own H atoms has left its bond (Si103–H114), which makes another defect. Its energy and levels include that reaction. With the passivant: In HSE06 these atoms have left their sites in the clean stack, by up to 1.6 Å: in charge 0, Si92. The energies and levels of such a charge include that rearrangement. With the passivant: In charge 0 the atoms ended in different forms in HSE06 and r²SCAN, so part of their difference is one of structure.", "HSE06": 5.03, "HISS": 5.14, "r²SCAN": 5.08}, {"member": "3 H", "note": "Bare: In r²SCAN charge −2 lies 0.35 eV lower, by its relaxation alone, once the defect has moved to a site nearby, which isn't counted here. Bare: In HSE06 these atoms have left their sites in the clean stack, by up to 2.2 Å: in charge 0 and −1, Si92 and Si103. The energies and levels of such a charge include that rearrangement. Bare: In HSE06's charge 0 and −1 one of the stack's own H atoms has left its bond (Si103–H114), which makes another defect. Its energy and levels include that reaction.", "HSE06": 7.46, "HISS": 7.75, "r²SCAN": 7.73}, {"member": "4 H", "note": "Bare: In r²SCAN charge −2 lies 0.35 eV lower, by its relaxation alone, once the defect has moved to a site nearby, which isn't counted here. Bare: In HSE06 these atoms have left their sites in the clean stack, by up to 2.2 Å: in charge 0 and −1, Si92 and Si103. The energies and levels of such a charge include that rearrangement. Bare: In HSE06's charge 0 and −1 one of the stack's own H atoms has left its bond (Si103–H114), which makes another defect. Its energy and levels include that reaction.", "HSE06": 10.52, "HISS": 10.89, "r²SCAN": 10.83}], "agreement": {"margin": 0.05, "all methods": {"on_each_member's_sign": {"agree": 4, "disagree": 0}, "on_each_pair's_order": {"agree": 6, "disagree": 0}}, "HISS against HSE06": {"on_each_member's_sign": {"agree": 4, "disagree": 0}, "on_each_pair's_order": {"agree": 6, "disagree": 0}, "mean_difference": 0.19, "mean_absolute_difference_as_percent_of_the_mean_size": 3.1, "mean_absolute_difference_in_changes_between_members_as_percent_of_their_mean_size": 4.7}, "r²SCAN against HSE06": {"on_each_member's_sign": {"agree": 4, "disagree": 0}, "on_each_pair's_order": {"agree": 6, "disagree": 0}, "mean_difference": 0.188, "mean_absolute_difference_as_percent_of_the_mean_size": 3.0, "mean_absolute_difference_in_changes_between_members_as_percent_of_their_mean_size": 3.3}}}, {"quantity": "the energy that passivation takes up, in eV, with atoms exchanged with their elements and the Fermi level at mid-gap in Si", "methods_and_checks": ["Plane-wave PAW DFT, with waves that fade out about a cutoff of 510 eV and end at 561, the one k-point (¼, ¼, ¼) and 0.01 eV of Gaussian smearing. The meta-GGA r²SCAN and the screened hybrid HSE06 each relaxed all the atoms, at a fixed lattice. The learned potential PET-MAD proposed the forms. Each defect is in its lowest held charge, and a group such as OH is whole unless a note says otherwise. A layer's band edges are calculated apart, in the same functional on a k-mesh, and lined up by the potential at its inner atoms. They are the bulk material's, and lack a thin layer's confinement, though a monolayer's are those of the lone sheet. A crystal's have r²SCAN's shift from spin–orbit coupling, which nothing else has, and a glass's lie in the tails of its bands. Against 10 measured activation energies of H₂'s reaction with dangling bonds and of the H's loss, with zero-point terms, HSE06 was 0.35 eV off on average (16% of their size). That missed our marks, but beat predicting no change between like cases. The others' mean misses were: HISS 0.36 eV (17%), r²SCAN 0.39 eV (18%). At the Si and Ge of a channel, its barriers counted from H₂ in the gas were on average 0.33 eV too low (21%), and its energies to free an H atom 0.48 eV too high (18%). Some of the measured barriers count from H₂ dissolved in the oxide, which could move that first error by 0.1 eV (6%) either way. Those are all in Si, SiGe, SiC or SiO₂, and no other material's, passivant's or step's energy was checked. r²SCAN's anharmonic X–H stretches were on average 2.6% from 12 measured ones, some of them on free surfaces. That failed our check, as it did no better between like cases than predicting no change. Against 10 measured levels of dangling bonds at Si and SiC under SiO₂, HSE06 was 0.58 eV off on average (28% of the gap). That failed our check, as it did no better between like cases than predicting no change. On Si its +1/0 levels were on average 0.31 eV too low (28%), and its 0/−1 levels 0.13 eV too high (12%). On SiC those of a C adatom over a second-layer C, which may not be the measured centre, were 2.01 eV too high (62%). Against 46 measured levels of main-group defects in bulk crystals, placed in the middle of such stacks' channels, HSE06 gave a value for 43, and was 0.13 eV off on average (7% of the gap). That missed our marks, but beat predicting no change between like cases. Against 24 measured levels of transition metals placed likewise, HSE06 was 0.18 eV off on average (13% of the gap). That passed our check. Against 9 measured levels in insulators, which are less surely assigned, HSE06 gave a value for 7, and was 0.54 eV off on average (8% of the insulator's calculated gap), mostly too low. That missed our marks, but beat predicting no change between like cases. Against 36 measured valence offsets at insulators, HSE06 was 0.73 eV off on average (36% of their size), mostly too low. That missed our marks, but beat predicting no change between like cases. HSE06's isotropic hyperfine couplings were a median of 22% from 9 measured ones. That missed our marks, but beat predicting no change between like cases."], "members": [{"member": "H", "note": "Bare: In r²SCAN charge −2 lies 0.38 eV lower, by its relaxation alone, once the defect has moved to a site nearby, which isn't counted here. Bare: In HSE06 these atoms have left their sites in the clean stack, by up to 2.2 Å: in charge 0 and −1, Si92 and Si103. The energies and levels of such a charge include that rearrangement. Bare: In HSE06's charge 0 and −1 one of the stack's own H atoms has left its bond (Si103–H114), which makes another defect. Its energy and levels include that reaction. With the passivant: In HSE06's charge +3 and +2 every held start rebonded, so that the defect left the site at which it was made, or spread into the glass. A level to a charge that stayed includes that rearrangement, which needn't be undone when the carrier returns. With the passivant: In r²SCAN charge −2 lies 0.27 eV lower, by its relaxation alone, once the defect has moved to a site nearby, which isn't counted here. With the passivant: In r²SCAN charge −3 lies 0.39 eV lower, by its relaxation alone, once the defect has moved to a site nearby, which isn't counted here. With the passivant: In HSE06 these atoms have left their sites in the clean stack, by up to 1.5 Å: in charge −1, Si92. The energies and levels of such a charge include that rearrangement. With the passivant: In HSE06's charge +3 and +2 the defect's rebonding has left Si84 short of a bond, about 4 Å away and 3.2 Å into the Si from interface 1, the upper (001) face of Si under HfSiO₄. In charge +2 an unpaired electron is centred there. In HSE06's charge +3 and +2 the defect's rebonding has left Si100 short of a bond, about 4 Å away and 0.5 Å into the Si from interface 1, the upper (001) face of Si under HfSiO₄. A carrier on such an atom counts as staying at the defect, but the place given doesn't follow it there.", "HSE06": 0.38, "HISS": 0.38, "r²SCAN": 0.32}, {"member": "2 H", "note": "Bare: In r²SCAN charge −2 lies 0.35 eV lower, by its relaxation alone, once the defect has moved to a site nearby, which isn't counted here. Bare: In HSE06 these atoms have left their sites in the clean stack, by up to 2.2 Å: in charge 0 and −1, Si92 and Si103. The energies and levels of such a charge include that rearrangement. Bare: In HSE06's charge 0 and −1 one of the stack's own H atoms has left its bond (Si103–H114), which makes another defect. Its energy and levels include that reaction. With the passivant: In HSE06 these atoms have left their sites in the clean stack, by up to 1.6 Å: in charge 0, Si92. The energies and levels of such a charge include that rearrangement. With the passivant: In charge 0 the atoms ended in different forms in HSE06 and r²SCAN, so part of their difference is one of structure.", "HSE06": -0.5, "HISS": -0.62, "r²SCAN": -0.41}, {"member": "3 H", "note": "Bare: In r²SCAN charge −2 lies 0.35 eV lower, by its relaxation alone, once the defect has moved to a site nearby, which isn't counted here. Bare: In HSE06 these atoms have left their sites in the clean stack, by up to 2.2 Å: in charge 0 and −1, Si92 and Si103. The energies and levels of such a charge include that rearrangement. Bare: In HSE06's charge 0 and −1 one of the stack's own H atoms has left its bond (Si103–H114), which makes another defect. Its energy and levels include that reaction.", "HSE06": -0.66, "HISS": -0.96, "r²SCAN": -0.73}, {"member": "4 H", "note": "Bare: In r²SCAN charge −2 lies 0.35 eV lower, by its relaxation alone, once the defect has moved to a site nearby, which isn't counted here. Bare: In HSE06 these atoms have left their sites in the clean stack, by up to 2.2 Å: in charge 0 and −1, Si92 and Si103. The energies and levels of such a charge include that rearrangement. Bare: In HSE06's charge 0 and −1 one of the stack's own H atoms has left its bond (Si103–H114), which makes another defect. Its energy and levels include that reaction.", "HSE06": -1.46, "HISS": -1.84, "r²SCAN": -1.49}], "agreement": {"margin": 0.05, "all methods": {"on_each_member's_sign": {"agree": 4, "disagree": 0}, "on_each_pair's_order": {"agree": 6, "disagree": 0}}, "HISS against HSE06": {"on_each_member's_sign": {"agree": 4, "disagree": 0}, "on_each_pair's_order": {"agree": 6, "disagree": 0}, "mean_difference": -0.2, "mean_absolute_difference_as_percent_of_the_mean_size": 26.7, "mean_absolute_difference_in_changes_between_members_as_percent_of_their_mean_size": 23.2}, "r²SCAN against HSE06": {"on_each_member's_sign": {"agree": 4, "disagree": 0}, "on_each_pair's_order": {"agree": 6, "disagree": 0}, "mean_difference": -0.0175, "mean_absolute_difference_as_percent_of_the_mean_size": 8.3, "mean_absolute_difference_in_changes_between_members_as_percent_of_their_mean_size": 9.0}}}, {"quantity": "the level +2/+1 with the passivant, in eV over the valence edge of Si", "methods_and_checks": ["Plane-wave PAW DFT, with waves that fade out about a cutoff of 510 eV and end at 561, the one k-point (¼, ¼, ¼) and 0.01 eV of Gaussian smearing. The meta-GGA r²SCAN and the screened hybrid HSE06 each relaxed all the atoms, at a fixed lattice. The learned potential PET-MAD proposed the forms. Each defect is in its lowest held charge, and a group such as OH is whole unless a note says otherwise. A layer's band edges are calculated apart, in the same functional on a k-mesh, and lined up by the potential at its inner atoms. They are the bulk material's, and lack a thin layer's confinement, though a monolayer's are those of the lone sheet. A crystal's have r²SCAN's shift from spin–orbit coupling, which nothing else has, and a glass's lie in the tails of its bands. Against 10 measured activation energies of H₂'s reaction with dangling bonds and of the H's loss, with zero-point terms, HSE06 was 0.35 eV off on average (16% of their size). That missed our marks, but beat predicting no change between like cases. The others' mean misses were: HISS 0.36 eV (17%), r²SCAN 0.39 eV (18%). At the Si and Ge of a channel, its barriers counted from H₂ in the gas were on average 0.33 eV too low (21%), and its energies to free an H atom 0.48 eV too high (18%). Some of the measured barriers count from H₂ dissolved in the oxide, which could move that first error by 0.1 eV (6%) either way. Those are all in Si, SiGe, SiC or SiO₂, and no other material's, passivant's or step's energy was checked. r²SCAN's anharmonic X–H stretches were on average 2.6% from 12 measured ones, some of them on free surfaces. That failed our check, as it did no better between like cases than predicting no change. Against 10 measured levels of dangling bonds at Si and SiC under SiO₂, HSE06 was 0.58 eV off on average (28% of the gap). That failed our check, as it did no better between like cases than predicting no change. On Si its +1/0 levels were on average 0.31 eV too low (28%), and its 0/−1 levels 0.13 eV too high (12%). On SiC those of a C adatom over a second-layer C, which may not be the measured centre, were 2.01 eV too high (62%). Against 46 measured levels of main-group defects in bulk crystals, placed in the middle of such stacks' channels, HSE06 gave a value for 43, and was 0.13 eV off on average (7% of the gap). That missed our marks, but beat predicting no change between like cases. Against 24 measured levels of transition metals placed likewise, HSE06 was 0.18 eV off on average (13% of the gap). That passed our check. Against 9 measured levels in insulators, which are less surely assigned, HSE06 gave a value for 7, and was 0.54 eV off on average (8% of the insulator's calculated gap), mostly too low. That missed our marks, but beat predicting no change between like cases. Against 36 measured valence offsets at insulators, HSE06 was 0.73 eV off on average (36% of their size), mostly too low. That missed our marks, but beat predicting no change between like cases. HSE06's isotropic hyperfine couplings were a median of 22% from 9 measured ones. That missed our marks, but beat predicting no change between like cases."], "members": [{"member": "H", "note": "In HSE06 these two charges are never the lowest together. Bare: In r²SCAN charge −2 lies 0.38 eV lower, by its relaxation alone, once the defect has moved to a site nearby, which isn't counted here. Bare: In HSE06 these atoms have left their sites in the clean stack, by up to 2.2 Å: in charge 0 and −1, Si92 and Si103. The energies and levels of such a charge include that rearrangement. Bare: In HSE06's charge 0 and −1 one of the stack's own H atoms has left its bond (Si103–H114), which makes another defect. Its energy and levels include that reaction. With the passivant: In HSE06's charge +3 and +2 every held start rebonded, so that the defect left the site at which it was made, or spread into the glass. A level to a charge that stayed includes that rearrangement, which needn't be undone when the carrier returns. With the passivant: In r²SCAN charge −2 lies 0.27 eV lower, by its relaxation alone, once the defect has moved to a site nearby, which isn't counted here. With the passivant: In r²SCAN charge −3 lies 0.39 eV lower, by its relaxation alone, once the defect has moved to a site nearby, which isn't counted here. With the passivant: In HSE06 these atoms have left their sites in the clean stack, by up to 1.5 Å: in charge −1, Si92. The energies and levels of such a charge include that rearrangement. With the passivant: In HSE06's charge +3 and +2 the defect's rebonding has left Si84 short of a bond, about 4 Å away and 3.2 Å into the Si from interface 1, the upper (001) face of Si under HfSiO₄. In charge +2 an unpaired electron is centred there. In HSE06's charge +3 and +2 the defect's rebonding has left Si100 short of a bond, about 4 Å away and 0.5 Å into the Si from interface 1, the upper (001) face of Si under HfSiO₄. A carrier on such an atom counts as staying at the defect, but the place given doesn't follow it there.", "HSE06": -0.64, "HISS": -0.28, "TASK": -1.27, "r²SCAN": -1.05}, {"member": "2 H", "note": "In HSE06 these two charges are never the lowest together. Bare: In r²SCAN charge −2 lies 0.35 eV lower, by its relaxation alone, once the defect has moved to a site nearby, which isn't counted here. Bare: In HSE06 these atoms have left their sites in the clean stack, by up to 2.2 Å: in charge 0 and −1, Si92 and Si103. The energies and levels of such a charge include that rearrangement. Bare: In HSE06's charge 0 and −1 one of the stack's own H atoms has left its bond (Si103–H114), which makes another defect. Its energy and levels include that reaction. With the passivant: In HSE06 these atoms have left their sites in the clean stack, by up to 1.6 Å: in charge 0, Si92. The energies and levels of such a charge include that rearrangement. With the passivant: In charge 0 the atoms ended in different forms in HSE06 and r²SCAN, so part of their difference is one of structure.", "r²SCAN": -0.41}]}, {"quantity": "the level +1/0 with the passivant, in eV over the valence edge of Si", "methods_and_checks": ["Plane-wave PAW DFT, with waves that fade out about a cutoff of 510 eV and end at 561, the one k-point (¼, ¼, ¼) and 0.01 eV of Gaussian smearing. The meta-GGA r²SCAN and the screened hybrid HSE06 each relaxed all the atoms, at a fixed lattice. The learned potential PET-MAD proposed the forms. Each defect is in its lowest held charge, and a group such as OH is whole unless a note says otherwise. A layer's band edges are calculated apart, in the same functional on a k-mesh, and lined up by the potential at its inner atoms. They are the bulk material's, and lack a thin layer's confinement, though a monolayer's are those of the lone sheet. A crystal's have r²SCAN's shift from spin–orbit coupling, which nothing else has, and a glass's lie in the tails of its bands. Against 10 measured activation energies of H₂'s reaction with dangling bonds and of the H's loss, with zero-point terms, HSE06 was 0.35 eV off on average (16% of their size). That missed our marks, but beat predicting no change between like cases. The others' mean misses were: HISS 0.36 eV (17%), r²SCAN 0.39 eV (18%). At the Si and Ge of a channel, its barriers counted from H₂ in the gas were on average 0.33 eV too low (21%), and its energies to free an H atom 0.48 eV too high (18%). Some of the measured barriers count from H₂ dissolved in the oxide, which could move that first error by 0.1 eV (6%) either way. Those are all in Si, SiGe, SiC or SiO₂, and no other material's, passivant's or step's energy was checked. r²SCAN's anharmonic X–H stretches were on average 2.6% from 12 measured ones, some of them on free surfaces. That failed our check, as it did no better between like cases than predicting no change. Against 10 measured levels of dangling bonds at Si and SiC under SiO₂, HSE06 was 0.58 eV off on average (28% of the gap). That failed our check, as it did no better between like cases than predicting no change. On Si its +1/0 levels were on average 0.31 eV too low (28%), and its 0/−1 levels 0.13 eV too high (12%). On SiC those of a C adatom over a second-layer C, which may not be the measured centre, were 2.01 eV too high (62%). Against 46 measured levels of main-group defects in bulk crystals, placed in the middle of such stacks' channels, HSE06 gave a value for 43, and was 0.13 eV off on average (7% of the gap). That missed our marks, but beat predicting no change between like cases. Against 24 measured levels of transition metals placed likewise, HSE06 was 0.18 eV off on average (13% of the gap). That passed our check. Against 9 measured levels in insulators, which are less surely assigned, HSE06 gave a value for 7, and was 0.54 eV off on average (8% of the insulator's calculated gap), mostly too low. That missed our marks, but beat predicting no change between like cases. Against 36 measured valence offsets at insulators, HSE06 was 0.73 eV off on average (36% of their size), mostly too low. That missed our marks, but beat predicting no change between like cases. HSE06's isotropic hyperfine couplings were a median of 22% from 9 measured ones. That missed our marks, but beat predicting no change between like cases."], "members": [{"member": "H", "note": "Bare: In r²SCAN charge −2 lies 0.38 eV lower, by its relaxation alone, once the defect has moved to a site nearby, which isn't counted here. Bare: In HSE06 these atoms have left their sites in the clean stack, by up to 2.2 Å: in charge 0 and −1, Si92 and Si103. The energies and levels of such a charge include that rearrangement. Bare: In HSE06's charge 0 and −1 one of the stack's own H atoms has left its bond (Si103–H114), which makes another defect. Its energy and levels include that reaction. With the passivant: In HSE06's charge +3 and +2 every held start rebonded, so that the defect left the site at which it was made, or spread into the glass. A level to a charge that stayed includes that rearrangement, which needn't be undone when the carrier returns. With the passivant: In r²SCAN charge −2 lies 0.27 eV lower, by its relaxation alone, once the defect has moved to a site nearby, which isn't counted here. With the passivant: In r²SCAN charge −3 lies 0.39 eV lower, by its relaxation alone, once the defect has moved to a site nearby, which isn't counted here. With the passivant: In HSE06 these atoms have left their sites in the clean stack, by up to 1.5 Å: in charge −1, Si92. The energies and levels of such a charge include that rearrangement. With the passivant: In HSE06's charge +3 and +2 the defect's rebonding has left Si84 short of a bond, about 4 Å away and 3.2 Å into the Si from interface 1, the upper (001) face of Si under HfSiO₄. In charge +2 an unpaired electron is centred there. In HSE06's charge +3 and +2 the defect's rebonding has left Si100 short of a bond, about 4 Å away and 0.5 Å into the Si from interface 1, the upper (001) face of Si under HfSiO₄. A carrier on such an atom counts as staying at the defect, but the place given doesn't follow it there.", "HSE06": 0.23, "HISS": 0.35, "TASK": 0.06, "r²SCAN": 0.06}, {"member": "2 H", "note": "In HSE06 these two charges are never the lowest together. Bare: In r²SCAN charge −2 lies 0.35 eV lower, by its relaxation alone, once the defect has moved to a site nearby, which isn't counted here. Bare: In HSE06 these atoms have left their sites in the clean stack, by up to 2.2 Å: in charge 0 and −1, Si92 and Si103. The energies and levels of such a charge include that rearrangement. Bare: In HSE06's charge 0 and −1 one of the stack's own H atoms has left its bond (Si103–H114), which makes another defect. Its energy and levels include that reaction. With the passivant: In HSE06 these atoms have left their sites in the clean stack, by up to 1.6 Å: in charge 0, Si92. The energies and levels of such a charge include that rearrangement. With the passivant: In charge 0 the atoms ended in different forms in HSE06 and r²SCAN, so part of their difference is one of structure.", "HISS": -0.33, "TASK": -0.57, "r²SCAN": -0.44}, {"member": "3 H", "note": "Bare: In r²SCAN charge −2 lies 0.35 eV lower, by its relaxation alone, once the defect has moved to a site nearby, which isn't counted here. Bare: In HSE06 these atoms have left their sites in the clean stack, by up to 2.2 Å: in charge 0 and −1, Si92 and Si103. The energies and levels of such a charge include that rearrangement. Bare: In HSE06's charge 0 and −1 one of the stack's own H atoms has left its bond (Si103–H114), which makes another defect. Its energy and levels include that reaction.", "HSE06": 0.26, "HISS": 0.36, "TASK": 0.07, "r²SCAN": 0.07}]}, {"quantity": "the level 0/−1 with the passivant, in eV over the valence edge of Si", "methods_and_checks": ["Plane-wave PAW DFT, with waves that fade out about a cutoff of 510 eV and end at 561, the one k-point (¼, ¼, ¼) and 0.01 eV of Gaussian smearing. The meta-GGA r²SCAN and the screened hybrid HSE06 each relaxed all the atoms, at a fixed lattice. The learned potential PET-MAD proposed the forms. Each defect is in its lowest held charge, and a group such as OH is whole unless a note says otherwise. A layer's band edges are calculated apart, in the same functional on a k-mesh, and lined up by the potential at its inner atoms. They are the bulk material's, and lack a thin layer's confinement, though a monolayer's are those of the lone sheet. A crystal's have r²SCAN's shift from spin–orbit coupling, which nothing else has, and a glass's lie in the tails of its bands. Against 10 measured activation energies of H₂'s reaction with dangling bonds and of the H's loss, with zero-point terms, HSE06 was 0.35 eV off on average (16% of their size). That missed our marks, but beat predicting no change between like cases. The others' mean misses were: HISS 0.36 eV (17%), r²SCAN 0.39 eV (18%). At the Si and Ge of a channel, its barriers counted from H₂ in the gas were on average 0.33 eV too low (21%), and its energies to free an H atom 0.48 eV too high (18%). Some of the measured barriers count from H₂ dissolved in the oxide, which could move that first error by 0.1 eV (6%) either way. Those are all in Si, SiGe, SiC or SiO₂, and no other material's, passivant's or step's energy was checked. r²SCAN's anharmonic X–H stretches were on average 2.6% from 12 measured ones, some of them on free surfaces. That failed our check, as it did no better between like cases than predicting no change. Against 10 measured levels of dangling bonds at Si and SiC under SiO₂, HSE06 was 0.58 eV off on average (28% of the gap). That failed our check, as it did no better between like cases than predicting no change. On Si its +1/0 levels were on average 0.31 eV too low (28%), and its 0/−1 levels 0.13 eV too high (12%). On SiC those of a C adatom over a second-layer C, which may not be the measured centre, were 2.01 eV too high (62%). Against 46 measured levels of main-group defects in bulk crystals, placed in the middle of such stacks' channels, HSE06 gave a value for 43, and was 0.13 eV off on average (7% of the gap). That missed our marks, but beat predicting no change between like cases. Against 24 measured levels of transition metals placed likewise, HSE06 was 0.18 eV off on average (13% of the gap). That passed our check. Against 9 measured levels in insulators, which are less surely assigned, HSE06 gave a value for 7, and was 0.54 eV off on average (8% of the insulator's calculated gap), mostly too low. That missed our marks, but beat predicting no change between like cases. Against 36 measured valence offsets at insulators, HSE06 was 0.73 eV off on average (36% of their size), mostly too low. That missed our marks, but beat predicting no change between like cases. HSE06's isotropic hyperfine couplings were a median of 22% from 9 measured ones. That missed our marks, but beat predicting no change between like cases."], "members": [{"member": "H", "note": "Bare: In r²SCAN charge −2 lies 0.38 eV lower, by its relaxation alone, once the defect has moved to a site nearby, which isn't counted here. Bare: In HSE06 these atoms have left their sites in the clean stack, by up to 2.2 Å: in charge 0 and −1, Si92 and Si103. The energies and levels of such a charge include that rearrangement. Bare: In HSE06's charge 0 and −1 one of the stack's own H atoms has left its bond (Si103–H114), which makes another defect. Its energy and levels include that reaction. With the passivant: In HSE06's charge +3 and +2 every held start rebonded, so that the defect left the site at which it was made, or spread into the glass. A level to a charge that stayed includes that rearrangement, which needn't be undone when the carrier returns. With the passivant: In r²SCAN charge −2 lies 0.27 eV lower, by its relaxation alone, once the defect has moved to a site nearby, which isn't counted here. With the passivant: In r²SCAN charge −3 lies 0.39 eV lower, by its relaxation alone, once the defect has moved to a site nearby, which isn't counted here. With the passivant: In HSE06 these atoms have left their sites in the clean stack, by up to 1.5 Å: in charge −1, Si92. The energies and levels of such a charge include that rearrangement. With the passivant: In HSE06's charge +3 and +2 the defect's rebonding has left Si84 short of a bond, about 4 Å away and 3.2 Å into the Si from interface 1, the upper (001) face of Si under HfSiO₄. In charge +2 an unpaired electron is centred there. In HSE06's charge +3 and +2 the defect's rebonding has left Si100 short of a bond, about 4 Å away and 0.5 Å into the Si from interface 1, the upper (001) face of Si under HfSiO₄. A carrier on such an atom counts as staying at the defect, but the place given doesn't follow it there.", "HSE06": 0.75, "HISS": 1.04, "TASK": 0.7, "r²SCAN": 0.59}, {"member": "2 H", "note": "Bare: In r²SCAN charge −2 lies 0.35 eV lower, by its relaxation alone, once the defect has moved to a site nearby, which isn't counted here. Bare: In HSE06 these atoms have left their sites in the clean stack, by up to 2.2 Å: in charge 0 and −1, Si92 and Si103. The energies and levels of such a charge include that rearrangement. Bare: In HSE06's charge 0 and −1 one of the stack's own H atoms has left its bond (Si103–H114), which makes another defect. Its energy and levels include that reaction. With the passivant: In HSE06 these atoms have left their sites in the clean stack, by up to 1.6 Å: in charge 0, Si92. The energies and levels of such a charge include that rearrangement. With the passivant: In charge 0 the atoms ended in different forms in HSE06 and r²SCAN, so part of their difference is one of structure.", "HSE06": 1.38, "HISS": 1.66, "TASK": 1.17, "r²SCAN": 0.97}, {"member": "3 H", "note": "Bare: In r²SCAN charge −2 lies 0.35 eV lower, by its relaxation alone, once the defect has moved to a site nearby, which isn't counted here. Bare: In HSE06 these atoms have left their sites in the clean stack, by up to 2.2 Å: in charge 0 and −1, Si92 and Si103. The energies and levels of such a charge include that rearrangement. Bare: In HSE06's charge 0 and −1 one of the stack's own H atoms has left its bond (Si103–H114), which makes another defect. Its energy and levels include that reaction.", "HSE06": 0.95, "HISS": 1.27, "TASK": 0.87, "r²SCAN": 0.73}], "agreement": {"margin": 0.05, "HISS against HSE06": {"on_each_member's_sign": {"agree": 3, "disagree": 0}, "on_each_pair's_order": {"agree": 3, "disagree": 0}, "mean_difference": 0.297, "mean_absolute_difference_as_percent_of_the_mean_size": 28.9, "mean_absolute_difference_in_changes_between_members_as_percent_of_their_mean_size": 6.3}, "TASK against HSE06": {"on_each_member's_sign": {"agree": 3, "disagree": 0}, "on_each_pair's_order": {"agree": 3, "disagree": 0}, "mean_difference": -0.113, "mean_absolute_difference_as_percent_of_the_mean_size": 11.0, "mean_absolute_difference_in_changes_between_members_as_percent_of_their_mean_size": 25.4}, "r²SCAN against HSE06": {"on_each_member's_sign": {"agree": 3, "disagree": 0}, "on_each_pair's_order": {"agree": 3, "disagree": 0}, "mean_difference": -0.263, "mean_absolute_difference_as_percent_of_the_mean_size": 25.6, "mean_absolute_difference_in_changes_between_members_as_percent_of_their_mean_size": 39.7}}}]}